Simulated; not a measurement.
{"formula": "Sc8Hf", "space_group": "I4/mmm", "property": "Bader charges", "method": {"name": "r²SCAN, with Bader's analysis of an all-electron density by linearised augmented plane waves (LAPW), on the structure that was relaxed by PAW", "program": "The DFT code, after a first analysis in the DFT code", "known_error": "LAPW is used since a first analysis by PAW showed a very flat density between the atoms. There a small change of the density can create, remove or multiply the electrons outside the atoms, and the DFT code warns that even a small error or strain can change an atom's charge by over 1 e. We give no figure for LAPW's own error, and these values are for one functional, one volume and one k-mesh, and for its default basis. A larger basis can still change or remove a faint maximum."}, "notes": ["Sites are numbered by element in the order of the structure's list, and are given only where an element's atoms differ by 0.05 e or more.", "A Bader charge is not an oxidation state: in a salt it's usually smaller, and in an alloy it also counts how the atoms share the space.", "Our own script averages the atoms' charges, and gives any maximum of the density on a bond between two like atoms of a non-metal or metalloid to those atoms.", "Electrons between the atoms, as in an electride, count as an atom's unless the density has a maximum there.", "The values leave out spin–orbit coupling."], "caution": "The crystal's structure or ground state is in some doubt; see the notes after the results.", "values": {"mean_charges_e": {"Sc": 0.46, "Hf": -3.62}, "charges_of_unlike_sites_e": {"Sc1": 0.63, "Sc2": 0.28}, "mean_basin_volumes_Å3": {"Sc": 21.1, "Hf": 53.3}, "electrons_outside_the_atoms_per_formula_unit": 0.03}, "structure": {"cell": {"a": 9.816, "c": 4.621}, "sites": [["Sc", "8h", 0.3391, 0.3391, 0], ["Sc", "8i", 0.3288, 0, 0], ["Hf", "2a", 0, 0, 0]], "relaxed_in": "r²SCAN", "starting_structure": "a calculated one from the Alexandria database"}, "ground_state": {"method": "r²SCAN", "program": "dft", "energy_above_hull_meV_per_atom": 87, "magnetic_order": "antiferromagnetic"}, "notes_on_the_results": {"notes": ["The density has maxima away from the nuclei, whose 0.03 electrons per formula unit belong to no atom.", "Those maxima are faint: on the way to a nearby nucleus the density falls by at most 0.064%. The charges of a formula unit's atoms add up to the electrons outside the atoms, and so depend on them too.", "No other run in this record confirms LAPW's figures.", "The LAPW run was spin-polarised, and its cell of 18 atoms ended with an absolute magnetisation of 8.09 μB, for the first analysis's 7.99.", "The remaining notes are on the crystal's structure and ground state.", "DFT often gives a metal weak moments that the real one lacks, so this one's may not be real."]}, "run_times": {"this_property": ["r²SCAN single point with Bader charges, 2 runs (18 atoms, 192 k-points, spin-polarised): 77 s to 2.4 min each on 16 vCPUs (AMD EPYC).", "r²SCAN all-electron LAPW single point with Bader charges (18 atoms, 192 k-points, spin-polarised): 13 min on 4 vCPUs (Intel Xeon).", "Together these used 1.8 vCPU-hours."]}}